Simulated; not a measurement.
{"formula": "Ca2TeS", "space_group": "R-3m", "property": "band gap under pressure", "method": {"name": "r²SCAN+rVV10, from cells of slightly less and more volume with the shape and atoms relaxed, at 0 K", "program": "dft", "known_error": "In our tests of r²SCAN on nine mostly stiff crystals without moments, the gap's dE/d ln V was on average 1.0 eV from the measured one and its dE/dP 7 meV per GPa, though a soft crystal's error per GPa can be many times that."}, "notes": ["The slopes leave out spin–orbit coupling, which can change them.", "The remaining notes are on the crystal's structure and ground state.", "The gap in r²SCAN+rVV10 is typically 20 to 30% too narrow, by our tests.", "With spin–orbit coupling a gap in r²SCAN+rVV10 is usually too narrow, so it needn't be nearer the real one than the gap without."], "structure": {"cell": {"a": 4.237, "c": 20.943}, "sites": [["Ca", "6c", 0, 0, 0.2416], ["Te", "3a", 0, 0, 0], ["S", "3b", 0, 0, 0.5]], "relaxed_in": "r²SCAN+rVV10", "starting_structure": "a calculated one from the Alexandria database"}, "values": {"gap_slope_with_pressure_meV_per_GPa": -63.8, "gap_slope_with_log_volume_eV": 3.23, "least_direct_gap_slope_with_log_volume_eV": 1.88, "hydrostatic_bulk_modulus_GPa": 50.6}, "ground_state": {"method": "r²SCAN+rVV10", "program": "dft", "energy_above_hull_meV_per_atom": 52, "band_gap_eV": 1.68, "band_gap_with_spin_orbit_eV": 1.44, "magnetic_order": "none"}, "notes_on_the_results": {"notes": ["With 2% less and more volume (steps of 0.02 in ln V), and the shape and atoms relaxed, the pressure changes by +1.05 and −0.97 GPa, which is a bulk modulus of 50.6 GPa. Each 1% of volume changes a by 0.34% and c by 0.32%.", "The r²SCAN+rVV10 gap changes by −66 meV when squeezed and by +63 meV when stretched, so dE/d ln V is 3.23 eV and dE/dP is −63.8 meV per GPa.", "The least direct gap changes by −39 meV when squeezed and by +37 meV when stretched, so its dE/d ln V is 1.88 eV and its dE/dP is −37.2 meV per GPa."]}, "run_times": {"this_property": ["r²SCAN+rVV10 relaxation in a fixed cell, 5 runs (4 atoms, 392 k-points): from 8 s to 9 s (both of those: 1 step) on 4 vCPUs (AMD EPYC), summing to 43 s.", "r²SCAN+rVV10 single point with band energies, 3 runs (4 atoms, 108 k-points, bands at 39 k-points): 6 s each on 4 vCPUs (AMD EPYC), summing to 18 s.", "Together these used 4.1 vCPU-minutes."]}}